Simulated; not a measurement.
{"material": "amorphous Ge₃₄Si₃₀Te₃₆", "family": "selector and phase-change alloys", "design": {"base": "Si", "second": "Te", "second_percent": 36, "third": "Ge", "third_percent": 34, "fourth": null, "fourth_percent": 0}, "nominal_atomic_percent": {"Ge": 34.0, "Si": 30.0, "Te": 36.0}, "method": "One cell of this glass, which learned potentials quenched from the melt and DFT then relaxed. One cell's values scatter about the glass's. The melts were cooled under a load, which was chosen to bring six trial glasses near their measured densities. So fast a quench leaves more disorder than a real glass has, and the composition may really crystallise or unmix. VASP then calculated the cells in r²SCAN+rVV10 at one k-point, without spin. A cell counts as relaxed if no force is over 0.15 eV/Å. A learned potential proposes how the ions follow a strain or a field, and directions in which it slides are pinned. That can leave one cell's modulus a fifth too high. The moduli are Voigt's averages, an upper bound. Neighbours are counted within 0.4 Å of the sum of their covalent radii but not across four-membered rings, and their means are over the atoms. The mean bond length averages each kind of bond's median. The formation energy is from the elements' crystals and molecules, whose runs had their own cutoff and k-meshes, with no correction. The electrons' responses are plain r²SCAN's. The spectrum is of independent electrons on a finer mesh, with the empty bands raised by HSE06's shift. Tauc's line is fitted where α is 100,000 to 400,000 per cm. The index is at 1550 nm, from that spectrum alone. The index leaves out the defects' absorption, below the Tauc gap or under 0.25 eV in r²SCAN. A nearly gapless cell's index can be a fifth from the others'.", "check_against_measurements": {"summary": "Against measurements on chalcogenide films and glasses, this method's mean error, and its root-mean-square error in a change, were: density 3% low and 4% (32 cases, and 1 with no value); Young's modulus 14% low and 20% (32 cases); index 7% high and 11% (18 cases); dielectric constant κ 4% high and 24% (8 cases, and 2 with no value); Tauc gap 22% low and 29% (27 cases). Over amorphous materials of all sorts, they were 1% high and 2% for 50 bond lengths, and 1% high and 13% for 53 coordination numbers. Between like materials the Tauc gap did no better than predicting no change. There were too few cases to judge dielectric constant κ. No formation energy or thermal conductivity was compared.", "properties": {"density": {"bar": "met", "least_change_taken_as_resolved": "10%"}, "Young's modulus": {"bar": "missed, with an error in a change of 20%, against a bar of 13% and 44% for predicting no change", "least_change_taken_as_resolved": "22%"}, "refractive index": {"bar": "missed, with an error in a change of 11%, against a bar of 3.5% and 22% for predicting no change", "least_change_taken_as_resolved": "13%"}, "mean bond length": {"bar": "missed, with an error in a change of 2.7% among films, against a bar of 2% and 22% for predicting no change", "least_change_taken_as_resolved": "4%"}, "mean coordination number": {"bar": "missed, with an error in a change of 13% (15% among films), against a bar of 10% and 69% for predicting no change", "least_change_taken_as_resolved": "17%"}}, "failed": {"Tauc gap, between like materials": "an error in a change of 29%, against a bar of 9% and 24% for predicting no change"}}, "atoms_in_the_cell": {"Ge": 34, "Si": 30, "Te": 36}, "density_g_per_cm3": 4.694, "youngs_modulus_gpa": 43.809, "mean_coordination": 3.3, "mean_bond_length_angstrom": 2.535, "formation_energy_ev_per_atom": 0.104, "static_dielectric_constant": 20.242, "refractive_index": 4.245, "tauc_gap_ev": 0.625, "bulk_modulus_gpa": 28.495, "shear_modulus_gpa": 17.612, "electronic_dielectric_constant": 14.386, "hse06_gap_between_levels_at_gamma_ev": 0.778, "failures": [], "structure_from_the_learned_potential": {"cubic_cell_side_angstrom": 14.065, "positions_angstrom": {"Ge": [[9.645, 10.998, 0.795], [0.413, 10.1, 11.098], [10.763, 13.219, 1.687], [3.582, 4.326, 2.837], [7.994, 3.74, 1.212], [2.689, 10.978, 11.385], [12.983, 2.905, 11.064], [7.318, 0.073, 6.842], [13.364, 6.436, 11.534], [2.46, 7.86, 13.61], [8.805, 2.85, 11.702], [5.445, 8.758, 6.755], [2.158, 13.238, 12.156], [4.515, 5.429, 9.686], [1.277, 8.999, 8.162], [5.619, 6.669, 1.931], [7.535, 7.687, 0.823], [2.395, 0.895, 10.023], [5.473, 11.815, 4.525], [7.045, 3.274, 3.473], [0.017, 0.341, 10.825], [11.725, 3.349, 13.349], [7.792, 9.911, 2.025], [3.349, 14.049, 6.424], [8.766, 2.132, 7.019], [11.514, 2.318, 3.061], [11.501, 13.986, 5.966], [9.239, 2.899, 4.624], [13.097, 11.138, 12.871], [10.621, 11.745, 6.567], [9.233, 5.861, 0.893], [13.457, 5.441, 7.382], [1.772, 1.954, 5.482], [6.228, 10.334, 9.987]], "Si": [[3.945, 9.885, 13.191], [3.44, 9.941, 7.558], [10.6, 10.343, 4.638], [3.014, 4.735, 7.824], [4.053, 11.65, 0.66], [3.939, 13.553, 8.752], [13.887, 10.79, 8.889], [6.094, 0.357, 8.84], [5.749, 2.608, 9.006], [8.432, 9.437, 4.286], [10.948, 6.534, 4.29], [4.673, 7.01, 5.206], [0.9, 7.883, 10.297], [11.356, 9.685, 13.713], [10.327, 10.941, 10.269], [5.512, 0.01, 5.279], [6.964, 10.45, 5.824], [2.626, 6.135, 5.995], [11.772, 8.461, 5.274], [0.757, 7.375, 6.571], [8.181, 11.662, 9.539], [11.627, 10.535, 8.361], [8.286, 11.953, 7.196], [5.633, 5.222, 3.839], [5.904, 11.543, 2.164], [5.703, 1.259, 3.309], [6.133, 9.741, 12.298], [11.342, 6.225, 1.977], [4.055, 11.271, 9.392], [0.561, 12.689, 13.939]], "Te": [[2.951, 11.422, 5.486], [7.705, 13.924, 10.661], [3.297, 7.441, 11.038], [6.939, 13.863, 1.613], [6.701, 7.994, 8.874], [0.919, 3.25, 7.957], [7.806, 11.482, 13.047], [4.742, 3.204, 6.725], [9.835, 1.94, 0.658], [4.152, 8.463, 3.159], [0.26, 13.216, 8.336], [11.727, 4.506, 5.59], [0.885, 4.283, 12.088], [8.442, 6.874, 4.642], [3.316, 1.727, 2.564], [9.46, 0.181, 4.211], [6.837, 7.345, 12.398], [4.357, 13.826, 13.455], [10.575, 8.728, 11.474], [3.827, 5.52, 0.38], [7.949, 3.871, 9.085], [13.139, 0.517, 0.545], [1.42, 4.923, 4.107], [6.578, 3.344, 13.129], [0.066, 8.552, 4.479], [11.083, 1.456, 8.023], [11.193, 8.113, 7.71], [4.034, 2.984, 10.856], [12.182, 11.311, 2.944], [11.971, 5.147, 9.574], [11.433, 12.788, 11.64], [12.778, 7.955, 0.819], [13.633, 0.6, 4.538], [12.957, 4.308, 1.533], [10.066, 5.328, 12.505], [1.792, 11.663, 1.854]]}}, "structure_relaxed_by_dft": {"cubic_cell_side_angstrom": 14.089, "positions_angstrom": {"Ge": [[9.64, 11.014, 0.731], [0.356, 10.026, 11.131], [10.646, 13.169, 1.753], [3.529, 4.394, 2.853], [7.999, 3.783, 1.222], [2.606, 11.001, 11.434], [13.027, 2.764, 10.94], [7.382, 0.162, 6.783], [13.458, 6.323, 11.549], [2.421, 7.818, 13.623], [8.968, 2.891, 11.744], [5.425, 8.803, 6.809], [1.964, 13.161, 12.374], [4.464, 5.483, 9.512], [1.265, 9.006, 8.197], [5.631, 6.745, 1.985], [7.549, 7.749, 0.858], [2.527, 1.2, 9.714], [5.495, 11.882, 4.519], [7.035, 3.345, 3.496], [0.481, 0.445, 10.917], [11.79, 3.372, 13.355], [7.805, 9.979, 2.022], [3.402, 14.077, 6.382], [8.832, 2.238, 6.94], [11.593, 2.188, 2.971], [11.539, 13.997, 6.057], [9.358, 2.954, 4.465], [13.024, 11.06, 12.895], [10.588, 11.786, 6.599], [9.23, 5.907, 0.915], [13.632, 5.291, 7.374], [1.763, 1.807, 5.43], [6.187, 10.387, 10.039]], "Si": [[3.875, 9.867, 13.221], [3.412, 10.009, 7.602], [10.568, 10.366, 4.665], [2.991, 4.645, 7.708], [4.008, 11.618, 0.682], [3.993, 13.644, 8.707], [13.882, 10.811, 8.935], [6.147, 0.43, 8.793], [5.885, 2.697, 9.009], [8.407, 9.471, 4.305], [10.982, 6.574, 4.308], [4.612, 7.063, 5.25], [0.921, 7.815, 10.311], [11.269, 9.595, 13.689], [10.311, 10.992, 10.286], [5.545, 0.079, 5.22], [6.93, 10.49, 5.854], [2.534, 6.172, 5.981], [11.795, 8.516, 5.305], [0.639, 7.403, 6.603], [8.149, 11.725, 9.567], [11.618, 10.575, 8.382], [8.246, 12.013, 7.214], [5.572, 5.28, 3.876], [5.901, 11.596, 2.15], [5.713, 1.33, 3.25], [6.061, 9.745, 12.345], [11.346, 6.242, 1.997], [4.001, 11.37, 9.437], [0.441, 12.515, 0.025]], "Te": [[2.968, 11.476, 5.495], [7.702, 13.994, 10.658], [3.339, 7.461, 11.041], [6.963, 13.897, 1.623], [6.822, 8.091, 8.867], [1.138, 2.849, 7.99], [7.712, 11.52, 13.061], [4.918, 3.315, 6.686], [9.835, 1.961, 0.71], [4.113, 8.519, 3.184], [0.33, 13.217, 8.494], [11.758, 4.553, 5.629], [0.892, 4.105, 12.143], [8.477, 6.93, 4.696], [3.407, 1.855, 2.284], [9.502, 0.264, 4.333], [6.868, 7.374, 12.462], [4.232, 13.807, 13.487], [10.477, 8.721, 11.434], [3.926, 5.548, 0.373], [8.079, 3.937, 9.199], [12.972, 0.293, 0.718], [1.347, 5.115, 4.011], [6.671, 3.29, 13.136], [0.082, 8.751, 4.537], [11.091, 1.491, 8.057], [11.252, 8.152, 7.738], [4.102, 3.101, 10.813], [12.108, 11.244, 2.903], [12.058, 5.119, 9.558], [11.436, 12.805, 11.664], [12.763, 7.937, 0.776], [13.793, 0.109, 4.752], [12.949, 4.293, 1.592], [10.142, 5.391, 12.585], [1.77, 11.556, 1.958]]}}, "run_times": ["melt and quench on a learned NEP in LAMMPS, and an anneal on PET-MAD-S 1.6, 6 runs (100 atoms): 837 to 1,105 s each on 4 vCPUs (AMD EPYC, Intel Xeon).", "r²SCAN+rVV10 relaxation in VASP, 6 runs (100 atoms): 405 to 757 s each on 16 vCPUs (AMD EPYC, Intel Xeon).", "r²SCAN response to a field in VASP, 4 runs (100 atoms): 2,141 to 5,969 s each on 16 vCPUs (AMD EPYC, Intel Xeon).", "r²SCAN+rVV10 force constants in VASP, 4 runs (100 atoms): 359 to 680 s each on 16 vCPUs (AMD EPYC, Intel Xeon).", "r²SCAN+rVV10 elastic constants in VASP, 6 runs (100 atoms): 793 to 1,011 s each on 16 vCPUs (AMD EPYC).", "HSE06 levels in VASP, 4 runs (100 atoms): 165 to 191 s each on 16 vCPUs (AMD EPYC).", "r²SCAN optical spectrum in VASP, 4 runs (100 atoms): 413 to 854 s each on 16 vCPUs (AMD EPYC)."]}